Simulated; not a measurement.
{"formula": "Ni2GaO2(BO3)", "space_group": "Pbam", "property": "lattice thermal conductivity", "of": {"temperature_K": 300}, "method": {"name": "the phonons' Boltzmann equation with three-phonon, four-phonon and isotope scattering but none by spins, and wave-like tunnelling between branches, on forces from r²SCAN+U", "program": "The DFT code, phono3py 4.13 and FourPhonon 1.3, with our own scripts for the force constants", "known_error": "Our test against measurement left out runs that failed such a check."}, "notes": ["The forces are those of the antiferromagnetic state that was calculated, at 0 K. Heat that the spins carry is left out, and so is their scattering of phonons. That scattering would lower the lattice's part, above all where the spins are disordered. In our test at 300 K, MnF₂, MnO and MnTe, and NiO and Fe₂O₃ with a U, came out at 0.7 to 1.4 times their measured conductivities, but Cr₂O₃ at 3.4 times.", "The crystal is taken as perfectly ordered, and any mixing of its elements on one kind of site, as in a solid solution, would usually lower the conductivity, and greatly if their masses differ widely.", "An element's sites are numbered in the order in which the structure lists them.", "Wavevectors q are in the reciprocal axes of the conventional cell.", "The remaining notes are on the crystal's structure and ground state.", "In our tests on oxides of divalent Mn or Ni, the gap in r²SCAN with a U was mostly too narrow, by up to 1.8 eV.", "r²SCAN+U can choose the wrong magnetic order, or give one to a crystal that really has none."], "caution": "Some of these results are doubtful; see the notes after them.", "values": {"conductivity_W_per_m_K": null}, "structure": {"cell": {"a": 9.255, "b": 12.168, "c": 2.964}, "sites": [["Ni", "2a", 0, 0, 0], ["Ni", "2d", 0, 0.5, 0.5], ["Ni", "4g", 0.0012, 0.2816, 0], ["Ga", "4h", 0.2385, 0.8841, 0.5], ["B", "4h", 0.2288, 0.1389, 0.5], ["O", "4g", 0.11, 0.8567, 0], ["O", "4g", 0.1205, 0.4215, 0], ["O", "4h", 0.1231, 0.6403, 0.5], ["O", "4h", 0.1523, 0.0411, 0.5], ["O", "4h", 0.1543, 0.2376, 0.5]], "relaxed_in": "r²SCAN+U (U = 2.4 eV on Ni)", "starting_structure": "a measured one from the Crystallography Open Database"}, "ground_state": {"method": "r²SCAN+U", "program": "dft", "energy_above_hull_meV_per_atom": 0, "magnetic_order": "antiferromagnetic"}, "notes_on_the_results": {"notes": ["The conductivity isn't settled, since the mesh of phonons is too coarse for it.", "The solution itself came to 12.9 W/(m K), as a mean over directions. That and the figures below may be far off, and count as no values. The force constants were fitted to the forces in 40 randomly displaced supercells, with Born charges found by perturbation theory with PBEsol+U, on the crystal as relaxed in that, with a U of 6.2 eV on Ni.", "By direction, the solution came to 11.5 W/(m K) along a, 11.0 along b and 16.3 along c.", "The heat capacity is 3.08 MJ/(m³ K). In displacements as large as classical thermal motion's, the cubic forces are 14% of the harmonic ones. The strongest bonds set that figure, which says little of a loosely held atom. Over all the modes, most of which carry little heat, the phonons' widths are on average 1.6% of their frequencies. Four-phonon collisions make 4% of the scattering of those that carry the heat.", "Half of the heat is carried by phonons below 86 cm⁻¹, and nine tenths below 206, in a spectrum that reaches 1355 and whose widest gap runs from 958 to 1206. Half is carried by free paths of over 55 nm, in modes that hold 0.75% of the heat capacity. Half is carried by phonons that are faster than 4.0 km/s, and half by those that live longer than 14 ps. These medians follow whichever modes still carry the heat, so more scattering can raise them.", "By frequency, in steps of 50 cm⁻¹ from zero, the shares of the heat are 10, 54, 19, 7, 5 and 2%, with 3% above 300. By branch, counted from the lowest at each wavevector, the first 6 carry 21, 17, 13, 12, 4 and 10%, and the other 102 together 23%.", "These are the 8 modes with the largest shares of the heat on this mesh of 117 wavevectors, each with its number of equivalent wavevectors, its frequency, speed and lifetime, and their joint share: branch 6 at q = (1/3, 0, 0), ×2, 96 cm⁻¹, 7.6 km/s, 27 ps, 6.3%; branch 1 at q = (1/3, 1/3, 1/13), ×8, 69 cm⁻¹, 4.0 km/s, 28 ps, 4.6%; branch 3 at q = (0, 0, 1/13), ×2, 63 cm⁻¹, 7.1 km/s, 35 ps, 4.6%; branch 4 at q = (0, 1/3, 0), ×2, 73 cm⁻¹, 7.8 km/s, 24 ps, 4.4%; branch 4 at q = (0, 1/3, 1/13), ×4, 87 cm⁻¹, 6.2 km/s, 19 ps, 3.7%; branch 1 at q = (1/3, 0, 1/13), ×4, 62 cm⁻¹, 4.3 km/s, 26 ps, 2.9%; branch 1 at q = (0, 1/3, 0), ×2, 28 cm⁻¹, 3.0 km/s, 100 ps, 2.9%; branch 3 at q = (1/3, 1/3, 0), ×4, 68 cm⁻¹, 4.3 km/s, 24 ps, 2.7%. The modes nearest Γ also stand for the longer waves that the mesh misses, so their shares, and those of the lowest frequencies, depend on the mesh.", "It would be 4% higher without four-phonon scattering, 2% higher with one isotope of each element, and 1% lower by relaxation times, which treat every collision as resisting the flow. Tunnelling between modes gives 5% of it, or 0.68 W/(m K), which is left out of the shares of the heat above. Our own correction for the longest sound waves, which phono3py's mesh samples poorly, gives 18% of the conductivity. In grains of 100 nm, whose walls scatter every phonon, it is 7.84 W/(m K), or 61% as much. That includes 0.68 W/(m K) of tunnelling, which was calculated again with the walls' scattering added to the modes' widths. Of the heat in those grains, tunnelling aside, half is carried below 106 cm⁻¹ and nine tenths below 240, and the lowest three branches carry 43%. With tunnelling, the conductivity within such a grain is 6.59 W/(m K) along a, 6.25 along b and 10.7 along c. Tunnelling isn't calculated again for the mean values without four-phonon scattering and with one isotope of each element, but is held at 0.68 W/(m K).", "By the fitted force constants, the lowest optical mode at Γ is 72 cm⁻¹, moving the atoms mostly along c, with 47% of its kinetic energy on Ni (18% on Ni2 and 16% on Ni3), 27% on O and 25% on Ga; and the lowest mode of the waves that double the cell, at q = (0, 1/2, 0), is 41 cm⁻¹, moving the atoms mostly along c, with 43% of its kinetic energy on Ni (21% on Ni3 and 11% on Ni2), 28% on O and 26% on Ga. A mode can be low because its atoms are heavy, so these shares needn't show which atom is held most loosely.", "A separate calculation of its harmonic spectrum, by frozen waves, found no imaginary mode at its own wavevectors."]}, "run_times": {"this_property": ["Drawing of randomly displaced supercells: 2 s on 4 vCPUs (AMD EPYC).", "r²SCAN+U single point, 44 runs (spin-polarised): from 19 s (144 atoms, 2 k-points) to 2.4 min (180 atoms, 2×2×2 k-mesh) on 16 vCPUs, summing to 31 min.", "PBEsol+U single point (36 atoms, 28 k-points, spin-polarised): 29 s on 4 vCPUs (AMD EPYC).", "PBEsol+U single point (36 atoms, 108 k-points, spin-polarised): 23 s on 16 vCPUs (AMD EPYC).", "PBEsol+U relaxation (36 atoms, 28 k-points, spin-polarised, 5 steps): 15 s on 16 vCPUs (AMD EPYC).", "PBEsol+U single point with band energies, 2 runs (36 atoms, 108 k-points, spin-polarised): 31 s (bands at 41 k-points) and 50 s (bands at 86 k-points) on 16 vCPUs (AMD EPYC).", "PBEsol+U DFPT permittivity and Born charges with their ground state (36 atoms, 28 k-points, further k-points of its own for the field's response, spin-polarised): 93 s on 16 vCPUs (AMD EPYC).", "phono3py and FourPhonon, phonon Boltzmann transport with three-phonon scattering and randomly sampled four-phonon processes, after a fit of force constants to given forces (36 atoms, 117 three-phonon q-points): 7.5 min on 16 vCPUs (Intel Xeon).", "Together these used 11 vCPU-hours."]}}